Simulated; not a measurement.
{"formula": "CaNb4O11", "space_group": "P6_322", "property": "piezoelectric response", "method": {"name": "r²SCAN, from the Berry phases and stresses of strained cells, the Born charges and the vibrations at Γ, at 0 K", "program": "dft", "known_error": "In our tests of r²SCAN on three crystals like wurtzite, d₃₃ was 2 to 20% from the measured one, and a soft crystal's coefficients, or those whose electrons' and atoms' parts largely cancel, can be much further off."}, "notes": ["The coefficients are the independent ones of one domain, in Voigt's notation, with x along a and y in the plane of a and b. e is for a held strain, and d for a free crystal. Both change sign in the inverted crystal.", "The remaining notes are on the crystal's structure and ground state.", "In a wide-gap oxide of Ti, V, Nb, Ta, Mo or W, the gap in r²SCAN is typically 0 to 15% below the measured edge of absorption, by our tests."], "structure": {"cell": {"a": 6.235, "c": 12.281}, "sites": [["Ca", "2c", "1/3", "2/3", 0.25], ["Nb", "2d", "1/3", "2/3", 0.75], ["Nb", "6g", 0.6426, 0, 0], ["O", "4f", "1/3", "2/3", 0.0345], ["O", "6g", 0.2436, 0, 0], ["O", "12i", 0.0546, 0.4368, 0.6553]], "relaxed_in": "r²SCAN", "starting_structure": "a guess, made by putting other elements into another crystal's structure, and relaxing or resizing it with learned potentials"}, "values": {"largest_longitudinal_e_C_per_m2": null, "largest_longitudinal_d_pC_per_N": null, "largest_shear_d_pC_per_N": null, "size_of_hydrostatic_d_pC_per_N": null, "largest_longitudinal_g_mV_m_per_N": null, "largest_thickness_coupling_k2_percent": null, "largest_shear_thickness_coupling_k2_percent": null, "largest_clamped_film_e31f_C_per_m2": null, "largest_harvesting_figure_GPa": null, "e_C_per_m2": null, "d_pC_per_N": null}, "ground_state": {"method": "r²SCAN", "program": "dft", "energy_above_hull_meV_per_atom": 2, "magnetic_order": "none"}, "notes_on_the_results": {"notes": ["No reliable coefficients were found. With the atoms free, the lowest eigenvalue of the elastic constants, which counts a shear's constant twice, is −15.5 GPa, and still −10.6 GPa with the vibrations and strains stiffened by their likely error, so in this method the structure is mechanically unstable. The lowest eigenvalue belongs to the strain ε₆, with x along a and y in the plane of a and b. What the strained cells gave in r²SCAN follows. Those numbers are for a cell that is held in this shape, and don't count as results. Elastic constants, with the atoms free and no field: C₁₁ = 193, C₁₂ = 209, C₁₃ = 110, C₃₃ = 360 and C₄₄ = 81.6 GPa. Piezoelectric stress coefficient, with x along a and y in the plane of a and b: e₁₄ = −0.34 C/m²."]}, "run_times": {"this_property": ["r²SCAN DFPT Γ-point phonons, permittivity and Born charges with their ground state (32 atoms, 32 k-points, further k-points of its own for the field's response): 65 s on 16 vCPUs (AMD EPYC).", "r²SCAN DFPT Γ-point phonons with their ground state (32 atoms, 108 k-points): 3.1 min on 16 vCPUs (AMD EPYC).", "r²SCAN single point with Berry-phase polarisation, 5 runs (32 atoms, 32 k-points): 32 to 74 s each on 4 vCPUs (Intel Xeon), summing to 3.8 min.", "Together these used 82 vCPU-minutes."]}}